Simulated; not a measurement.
{"material": "amorphous Al₂SiO₅", "defect": "Cr in place of Al", "method": "These results are calculated by density functional theory, in the hybrid HSE06 unless a key names another functional. The film is modelled by 6 periodic cells, with no surface, which were chosen from 8 for a low energy, a wide gap and few dangling bonds. First the learned potential PET-MAD-S 1.6 quenched them from the melt at about 70 K/ps, with springs to keep hot anions from pairing. r²SCAN then aged each by keeping whichever of over 100 local disturbances lowered it, and r²SCAN+rVV10 relaxed it to zero stress. Plain r²SCAN then relaxed its atoms once more. Each site is a random Al atom of a cell. The film only relaxes about the defect, and isn't melted or annealed with it, so an impurity that was there during growth may be bonded otherwise. Our plane-wave PAW DFT code relaxed each charge at fixed volume and spin, first in r²SCAN (500 eV) from distorted starts and from the neighbouring charges' structures, and then in HSE06 (450 eV) from the best of those, at the k-point (¼, ¼, ¼), with Γ too for the band edges. Spin–orbit coupling and zero-point motion are left out. Charged cells have Kumagai and Oba's correction, and vertical levels that of Gake et al., both in our own code, with the film's dielectric constants from perturbation theory in r²SCAN, at Γ in one to three of its cells.", "known_error": "In our tests, mostly on vacancies, H and main-group guests in oxides and nitrides, a site's thermodynamic level in HSE06 moved by 0.05 eV in VASP at the same structures (root mean square), by 0.2 in a cell four times as large, and by 0.2 with 60% more starts, which moved a mean of six sites by 0.1. Most hardly moved, and a few by 1 eV or more. Those starts moved HSE06's vertical levels by 0.4 eV, and formation energies in both HSE06 and r²SCAN by 0.2, apart from two sites in Si₃N₄. Where we compared them, HSE06's gaps of such cells lay from about 1.5 eV under measured ones (SiO₂ and AlN) to about 1 over (Nb₂O₅), so whether a level near an edge is in a real film's gap isn't settled.", "check_against_measurements": "In HSE06, eleven vertical levels in amorphous oxides were 0.9 eV from measured absorption, photoemission and detrapping energies (root mean square), which misses our bar of 0.6, though an absorption also has the attraction that these leave out. The error in a change was 1.2 eV, against 2.1 for predicting none. HSE06's thermodynamic levels in two silicate glasses failed against redox potentials in melts: under 80% of pairs were in order, and changes were worse than predicting none. A melt compensates each charge and these cells don't, and the errors follow the defect's charge, by about 1 eV for each unit.", "warnings": ["Some of these results are doubtful; see the notes after them."], "definitions": "A level is the Fermi level at which two relaxed charges are equal in energy, whatever barrier lies between them. A vertical level keeps the atoms of its first charge, and has no attraction between electron and hole. Each method's edges are its own highest filled and lowest empty levels of the same cell with nothing added. They can be tail states, and they and the film's own traps can lie on the miscoordinated atoms that a fast quench leaves. U is the level at which a charge gains an electron less that at which it loses one. It is given only at sites where every carrier is on or beside the defect, and the spin on the Cr changes in both steps with no bond between anions made or broken, so its mean needn't be the difference of the mean levels. A carrier counts as spread if under about half of it lies in a sphere of 15 atoms' volume. So small a cell can't hold a shallow, hydrogen-like state. A state with no unpaired electron is spin-restricted. Each method has its own state of each charge, which is the lowest that it found, except that one with a spread carrier has to be 0.7 eV lower to count, and one with a carrier trapped elsewhere 0.5 eV. Charges that weren't tried can be lower, as the film itself can trap further carriers. A bond is any contact within 0.45 Å of the covalent radii's sum that no third atom bridges at over 80°. Formation energies have the Fermi level at the method's own valence edge, and exchange atoms with bcc Cr and fcc Al. They leave out what the glass itself gained, where undoing the defect shows a gain. If the Cr held all the change, its formal valence would be the charge plus 3. An atom's spin or share is that in its Voronoi cell.", "charges_tried": ["+2", "+1", "0", "−1"], "charges_left_out_as_too_large_for_the_cell": ["+3"], "site": "3 of 6", "place_angstrom": [6.01, 0.95, 4.86], "bonds_of_the_Al_that_was_there_in_r2scan": "O at 1.81, O at 1.84, O at 1.84, O at 1.87, O at 1.98 Å", "the_host_cells_atoms_by_number_of_bonds_in_r2scan": {"Al": {"4": 16, "5": 12}, "O": {"2": 29, "3": 41}, "Si": {"4": 13, "5": 1}}, "structure_before_relaxing_made_from_the_r2scan_host": {"lattice_angstrom": [[10.836, -0.052, -0.068], [-0.042, 11.033, 0.379], [-0.039, 0.373, 11.604]], "positions_angstrom": {"Al1": [4.49, 10.91, 2.69], "Al2": [7.6, 1.71, 7.31], "Al3": [3.92, 1.87, 10.89], "Al4": [9.33, 0.58, 4.63], "Al5": [1.07, 10.72, 7.01], "Al6": [8.08, 1.33, 10.91], "Al7": [3.64, 9.95, 5.71], "Al8": [3.08, 2.95, 3.03], "Al9": [7.51, 7.66, 7.08], "Al10": [2.18, 7.51, 7.16], "Al11": [1.83, 11.22, 3.83], "Al12": [6.96, 8.62, 1.97], "Al13": [2.19, 4.21, 10.55], "Al14": [5.76, 9.87, 7.3], "Al15": [10.49, 7.97, 8.12], "Al16": [3.35, 7.99, 3.95], "Al17": [9.15, 9.67, 6.65], "Al18": [6.52, 4.99, 7.15], "Al19": [3.69, 4.76, 7.68], "Al20": [0.63, 6.58, 3.05], "Al21": [6.01, 3.89, 3.07], "Al22": [1.27, 1.67, 9.15], "Al23": [0.73, 4.82, 7.98], "Al24": [4.48, 9.98, 11.96], "Al25": [3.67, 1.08, 7.48], "Al26": [9.79, 9.84, 0.86], "Al27": [8.98, 8.54, 3.68], "O28": [10.24, 7.44, 3.68], "O29": [5.06, 4.54, 6.18], "O30": [5.78, 8.12, 7.89], "O31": [2.93, 9.26, 12.14], "O32": [4.68, 3.32, 11.36], "O33": [6.28, 11.39, 8.22], "O34": [3.66, 9.77, 3.82], "O35": [6.63, 1.58, 10.04], "O36": [5.32, 7.27, 10.34], "O37": [10.09, 2.98, 1.81], "O38": [1.07, 9.0, 7.48], "O39": [0.77, 4.08, 6.37], "O40": [5.44, 10.29, 5.57], "O41": [0.46, 4.22, 11.29], "O42": [1.55, 10.29, 2.42], "O43": [3.02, 5.22, 11.67], "O44": [6.98, 7.52, 0.69], "O45": [7.69, 6.14, 8.09], "O46": [8.68, 1.22, 3.03], "O47": [7.25, 7.9, 3.64], "O48": [4.18, 0.28, 0.52], "O49": [7.74, 1.16, 5.55], "O50": [2.31, 2.41, 10.42], "O51": [10.23, 0.45, 0.96], "O52": [0.27, 0.42, 9.72], "O53": [9.72, 9.72, 8.47], "O54": [9.01, 9.88, 4.8], "O55": [10.26, 11.16, 6.45], "O56": [3.3, 7.43, 8.5], "O57": [2.97, 8.24, 5.68], "O58": [4.37, 3.88, 2.26], "O59": [5.69, 5.25, 0.71], "O60": [5.45, 10.11, 10.52], "O61": [1.9, 0.93, 7.68], "O62": [3.3, 1.22, 3.03], "O63": [0.28, 3.15, 8.94], "O64": [5.45, 9.47, 1.87], "O65": [0.24, 5.54, 1.71], "O66": [1.48, 5.52, 4.14], "O67": [8.82, 10.72, 10.93], "O68": [1.76, 3.27, 1.99], "O69": [2.75, 5.69, 6.45], "O70": [9.67, 4.9, 9.25], "O71": [4.7, 1.49, 6.03], "O72": [7.65, 5.92, 10.69], "O73": [6.75, 6.55, 5.87], "O74": [0.23, 9.13, 12.43], "O75": [4.26, 1.16, 9.24], "O76": [7.45, 0.59, 0.84], "O77": [3.0, 3.52, 4.79], "O78": [11.04, 1.0, 3.51], "O79": [6.07, 0.63, 3.05], "O80": [3.57, 3.02, 7.27], "O81": [3.94, 10.32, 7.51], "O82": [6.73, 5.32, 3.59], "O83": [9.31, 7.89, 6.76], "O84": [5.51, 2.81, 4.39], "O85": [8.62, 9.25, 2.06], "O86": [2.08, 10.88, 5.56], "O87": [7.45, 9.45, 6.97], "O88": [6.99, 2.94, 2.04], "O89": [8.87, 1.14, 8.38], "O90": [9.55, 7.43, 9.52], "O91": [2.03, 7.73, 2.71], "O92": [0.68, 6.58, 7.8], "O93": [9.08, 2.73, 10.78], "O94": [2.31, 4.74, 8.9], "O95": [7.19, 3.38, 7.35], "O96": [5.13, 5.57, 8.38], "O97": [4.78, 7.05, 3.93], "Si98": [5.76, 0.45, 9.37], "Si99": [4.46, 3.11, 5.73], "Si100": [4.83, 7.16, 8.81], "Si101": [6.31, 6.68, 4.28], "Si102": [10.15, 1.42, 2.19], "Si103": [8.62, 6.16, 9.44], "Si104": [10.14, 3.61, 10.1], "Si105": [9.62, 10.96, 9.47], "Si106": [6.41, 6.71, 11.4], "Si107": [1.71, 8.96, 1.54], "Si108": [1.9, 4.72, 5.42], "Si109": [0.46, 4.01, 1.42], "Si110": [4.44, 4.26, 0.63], "Si111": [7.24, 1.39, 2.17], "Cr112": [6.01, 0.95, 4.86]}}, "gap_in_hse06_ev": 5.9, "gap_in_r2scan_ev": 4.75, "levels": [{"charges": "+2/+1", "above_valence_edge_in_hse06_ev": 0.89, "below_conduction_edge_in_hse06_ev": 5.01, "above_valence_edge_in_r2scan_ev": 0.39}, {"charges": "+1/0", "above_valence_edge_in_hse06_ev": 1.23, "below_conduction_edge_in_hse06_ev": 4.67, "above_valence_edge_in_r2scan_ev": 0.73}, {"charges": "0/−1", "above_valence_edge_in_hse06_ev": 3.43, "below_conduction_edge_in_hse06_ev": 2.47, "above_valence_edge_in_r2scan_ev": 2.88}], "vertical_levels": [{"from_charge": "+2", "to_charge": "+1", "above_valence_edge_in_hse06_ev": 2.59, "below_conduction_edge_in_hse06_ev": 3.31}, {"from_charge": "+1", "to_charge": "+2", "above_valence_edge_in_hse06_ev": -0.81, "below_conduction_edge_in_hse06_ev": 6.71, "notes_on_hse06": ["Here it lies within the valence band."]}, {"from_charge": "+1", "to_charge": "0", "above_valence_edge_in_hse06_ev": 3.6, "below_conduction_edge_in_hse06_ev": 2.31}, {"from_charge": "0", "to_charge": "+1", "above_valence_edge_in_hse06_ev": -0.28, "below_conduction_edge_in_hse06_ev": 6.19, "notes_on_hse06": ["Here it lies within the valence band."]}, {"from_charge": "0", "to_charge": "−1", "above_valence_edge_in_hse06_ev": 5.0, "below_conduction_edge_in_hse06_ev": 0.9}, {"from_charge": "−1", "to_charge": "0", "above_valence_edge_in_hse06_ev": 1.76, "below_conduction_edge_in_hse06_ev": 4.14}], "u_by_charge_in_hse06_ev": {"+1": 0.34, "0": 2.2}, "states_in_hse06": [{"charge": "+2", "unpaired_electrons": 1, "carriers": "on or beside the defect", "lowest_of_the_charges_tried_at_fermi_levels": "below 0.89 eV", "formation_energy_in_r2scan_ev": 1.9, "correction_included_in_hse06_ev": 1.09, "bonds_of_the_added_Cr": "O at 1.54, O at 1.79, O at 1.81, O at 1.86, O at 1.89 Å", "atoms_with_most_spin": [{"atom": "Cr112", "spin": 1.04}, {"atom": "O49", "spin": -0.15, "from_the_added_atom_angstrom": 1.5, "bonds": "Cr at 1.54 Å"}], "unpaired_electrons_tried_in_either_method": [1, 3], "starts": {"HSE06": 1, "r²SCAN": 16}, "largest_force_ev_per_angstrom": 0.013, "relaxed_positions_of_atoms_that_moved_over_0.15_angstrom": {"Al2": [7.44, 1.93, 8.21], "Al4": [9.84, 0.33, 4.33], "Al6": [8.26, 1.28, 11.05], "Al11": [2.01, 11.07, 3.73], "O32": [4.73, 3.16, 11.45], "O35": [6.85, 1.52, 9.93], "O42": [1.58, 10.28, 2.27], "O46": [8.81, 1.14, 3.03], "O49": [7.35, 1.17, 5.41], "O51": [10.07, 0.43, 0.79], "O54": [9.13, 9.79, 4.74], "O59": [5.76, 5.12, 0.66], "O60": [5.53, 10.08, 10.65], "O78": [11.18, 0.89, 3.28], "O87": [7.4, 9.51, 6.82], "O88": [7.11, 2.93, 2.23], "O95": [7.1, 3.46, 7.6], "Si102": [10.19, 1.39, 2.05]}}, {"charge": "+1", "unpaired_electrons": 2, "carriers": "on or beside the defect", "lowest_of_the_charges_tried_at_fermi_levels": "above 0.89 eV and below 1.23 eV", "formation_energy_in_r2scan_ev": 2.3, "correction_included_in_hse06_ev": 0.31, "bonds_of_the_added_Cr": "O at 1.70, O at 1.80, O at 1.91, O at 1.91, O at 1.93 Å", "atoms_with_most_spin": [{"atom": "Cr112", "spin": 1.92}], "unpaired_electrons_tried_in_either_method": [0, 2], "starts": {"HSE06": 1, "r²SCAN": 10}, "largest_force_ev_per_angstrom": 0.021, "relaxed_positions_of_atoms_that_moved_over_0.15_angstrom": {"Al2": [7.45, 1.88, 8.09], "Al4": [9.4, 0.53, 4.48], "Al6": [8.24, 1.31, 10.96], "O32": [4.73, 3.19, 11.42], "O35": [6.84, 1.56, 9.85], "O40": [5.39, 10.42, 5.53], "O46": [8.71, 1.15, 2.9], "O49": [7.72, 1.1, 5.28], "O51": [10.13, 0.44, 0.81], "O60": [5.52, 10.11, 10.67], "O71": [4.89, 1.59, 6.27], "O76": [7.34, 0.64, 0.74], "O87": [7.41, 9.46, 6.81], "O95": [7.15, 3.45, 7.57]}}, {"charge": "0", "unpaired_electrons": 3, "carriers": "on or beside the defect", "lowest_of_the_charges_tried_at_fermi_levels": "above 1.23 eV and below 3.43 eV", "formation_energy_in_r2scan_ev": 3.03, "bonds_of_the_added_Cr": "O at 1.88, O at 1.89, O at 1.94, O at 1.99, O at 2.01 Å", "atoms_with_most_spin": [{"atom": "Cr112", "spin": 2.77}], "unpaired_electrons_tried_in_either_method": [1, 3], "starts": {"HSE06": 1, "r²SCAN": 13}, "largest_force_ev_per_angstrom": 0.016}, {"charge": "−1", "unpaired_electrons": 4, "carriers": "on or beside the defect", "lowest_of_the_charges_tried_at_fermi_levels": "above 3.43 eV", "formation_energy_in_r2scan_ev": 5.91, "correction_included_in_hse06_ev": 0.18, "bonds_of_the_added_Cr": "O at 1.93, O at 1.98, O at 1.98, O at 2.09, O at 2.49 Å", "atoms_with_most_spin": [{"atom": "Cr112", "spin": 3.67}], "unpaired_electrons_tried_in_either_method": [0, 2, 4], "starts": {"HSE06": 1, "r²SCAN": 14}, "largest_force_ev_per_angstrom": 0.024, "relaxed_positions_of_atoms_that_moved_over_0.15_angstrom": {"Al6": [8.09, 1.38, 10.74], "O40": [5.41, 10.09, 5.56], "O49": [8.1, 1.24, 5.69], "O76": [7.63, 0.71, 0.75], "O79": [6.09, 0.52, 2.8], "O84": [5.19, 2.88, 4.29], "O89": [8.78, 1.17, 8.61], "Cr112": [5.82, 0.94, 4.71]}}], "notes_on_the_results": {"warnings": ["HSE06 often shares a hole between two O in silica, as at five of our six sites of Al there, where spin resonance finds it on one."]}}